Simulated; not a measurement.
{"formula": "Ta3Ru5B2", "space_group": "P4/mbm", "property": "relaxed structure and formation energy", "method": {"name": "r²SCAN", "program": "dft", "known_error": "On alloys and other crystals with few anions or none in our tests, it missed measured formation enthalpies by 0.05 eV per atom and volumes by 1.5% on average. Its competing phases and elements may have used one too. Put on one zero, their energies agreed within 0.13 meV per atom in nine of ten, but about one magnetic run in fifty ended in another state."}, "notes": ["A learned potential took the relaxation's first steps, and DFT finished it. No distortion of lower symmetry was looked for, except any that an order of spins or orbitals brings, so the crystal may be unstable against one.", "The values with spin–orbit coupling rest on a further run, with no atom moved. All the others leave it out.", "The hull is built from a list of measured and predicted phases of these elements, in the same method. Most of those were relaxed by a learned potential and then loosely by DFT, which in a few left the potential's cell as it was.", "In our tests the cohesive energies of 22 transition metals missed by 0.4 eV per atom on average, and a compound carries its elements' errors in proportion.", "The states at the Fermi level are averaged over about 0.1 eV.", "A label such as Ta1 counts that element's sites, in the structure's order.", "The formation energy is relative to bcc Ta, hcp Ru and α-rhombohedral B.", "Our list of phases has no other structure of this formula, so none was compared."], "values": {"formation_energy_eV_per_atom": -0.583, "energy_above_hull_meV_per_atom": 0, "cohesive_energy_eV_per_atom": 7.36, "band_gap_eV": 0.0, "states_at_fermi_level_per_eV_per_atom": 0.12, "unenhanced_sommerfeld_coefficient_mJ_per_K2_per_mol_of_atoms": 0.29, "density_g_per_cm3": 13.44, "volume_Å3_per_atom": 13.21, "magnetic_order": "none", "formation_energy_with_spin_orbit_eV_per_atom": -0.585, "band_gap_with_spin_orbit_eV": 0.0, "states_at_fermi_level_with_spin_orbit_per_eV_per_atom": 0.12, "dimensions_of_bonding": 3, "is_polar": false, "nearest_neighbours_Å": {"Ru–B": 2.18, "Ta–Ru": 2.62, "Ta–B": 2.69}, "neighbours": {"Ta1": "8 Ru at 2.62 Å and 6 Ta (2 at 2.99 and 4 at 3.46 Å)", "Ta2": "3 B (1 at 2.69 and 2 at 2.84 Å), 10 Ru (2 at 2.78, 4 at 2.83 and 4 at 2.94 Å) and 4 Ta (2 at 2.99 and 2 at 3.46 Å)", "Ru1": "4 B at 2.20 Å, 6 Ru (4 at 2.73 and 2 at 2.99 Å) and 4 Ta at 2.78 Å", "Ru2": "2 B at 2.18 Å (87° apart), 6 Ta (2 at 2.62, 2 at 2.83 and 2 at 2.94 Å) and 6 Ru at 2.73 to 3.05 Å", "B": "6 Ru (4 at 2.18 and 2 at 2.20 Å) and 3 Ta (1 at 2.69 and 2 at 2.84 Å)"}, "lowest_mixture_of_other_formulas": [{"formula": "TaRuB", "space_group": "Pbam", "share_of_atoms": 0.48, "formation_energy_eV_per_atom": -0.685, "structure_is_from": "the Materials Project"}, {"formula": "Ta2Ru6B", "space_group": "Fm-3m", "share_of_atoms": 0.36, "formation_energy_eV_per_atom": -0.37, "structure_is_from": "OQMD"}, {"formula": "Ta3Ru5", "space_group": "Pbam", "share_of_atoms": 0.16, "formation_energy_eV_per_atom": -0.401, "structure_is_by_analogy": true}], "energy_above_that_mixture_meV_per_atom": -57}, "structure": {"cell": {"a": 9.395, "c": 2.994}, "sites": [["Ta", "2a", 0, 0, 0], ["Ta", "4g", 0.1763, 0.6763, 0], ["Ru", "2c", 0, 0.5, 0.5], ["Ru", "8j", 0.0712, 0.2182, 0.5], ["B", "4g", 0.3787, 0.8787, 0]], "relaxed_in": "r²SCAN", "before_relaxation": {"source": "a calculated one from the Materials Project", "space_group": "P4/mbm", "cell": {"a": 9.407, "c": 2.997}, "sites": [["Ta", "2a", 0, 0, 0], ["Ta", "4g", 0.1762, 0.6762, 0], ["Ru", "2c", 0, 0.5, 0.5], ["Ru", "8j", 0.0713, 0.2183, 0.5], ["B", "4g", 0.3786, 0.8786, 0]]}}, "notes_on_the_results": {"notes": ["The relaxed crystal is itself among the listed phases, one from the Materials Project, and the Materials Project or the COD lists a sample in its space group.", "No lower state came from starting with parallel spins.", "Its electrons could fill whole bands, but these overlap the next by at least 1.72 eV."]}, "run_times": {"relaxation_and_ground_state": ["r²SCAN single point, 4 runs (20 atoms): from 15 s (126 k-points, light settings) to 23 s (126 k-points, spin-polarised, light settings) on 4 vCPUs (AMD EPYC), summing to 75 s.", "r²SCAN single point (20 atoms, 324 k-points): 11 s on 16 vCPUs (AMD EPYC).", "r²SCAN relaxation, 2 runs (20 atoms): 13 s (144 k-points, 5 steps) and 17 s (324 k-points, 4 steps) on 16 vCPUs (AMD EPYC).", "r²SCAN single point with band energies (20 atoms, 162 k-points, bands at 114 k-points): 14 s on 16 vCPUs (AMD EPYC).", "r²SCAN single point with density of states (20 atoms, 90 k-points, 720-point k-mesh for the density of states): 12 s on 16 vCPUs (AMD EPYC).", "r²SCAN+SOC single point with density of states (20 atoms, 90 k-points, 720-point k-mesh for the density of states): 52 s on 16 vCPUs (AMD EPYC).", "Together these used 37 vCPU-minutes."]}}